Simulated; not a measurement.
{"title": "Selective deposition: H₂ [hydrogen] on what Mo(NtBu)₂(NMe₂)₂ [bis(tert-butylimido)bis(dimethylamido)molybdenum] leaves on amorphous WO₃ with 4.1 OH per nm² (a model of tungsten's native oxide)", "notation": "A star marks what is bound to the surface. NtBu is tert-butylimido and NMe₂ is dimethylamido. Where an atom is called the face's, it may be the fragment's.", "series": [{"series": "Selective deposition: H₂ [hydrogen] on what Mo(NtBu)₂(NMe₂)₂ [bis(tert-butylimido)bis(dimethylamido)molybdenum] leaves on each surface", "what_changes": "the surface"}, {"series": "Selective deposition: H₂ [hydrogen] on what each precursor leaves on amorphous WO₃ with 4.1 OH per nm² (a model of tungsten's native oxide)", "what_changes": "the precursor"}, {"series": "Selective deposition: each co-reactant on what Mo(NtBu)₂(NMe₂)₂ [bis(tert-butylimido)bis(dimethylamido)molybdenum] leaves on amorphous WO₃ with 4.1 OH per nm² (a model of tungsten's native oxide)", "what_changes": "the co-reactant"}], "method": {"slab": "The slab is a free film of fixed area, which a learned potential quenched from the melt, gave three split water molecules on top, and annealed. r²SCAN+rVV10 then relaxed it, and found no lower form in three anneals of 2 ps from 700 K. Its lower part is held, and its back is bare. It carries the product of the fastest first reaction that was found, O–H* + Mo(NtBu)₂(NMe₂)₂ → O–Mo(NtBu)₂(NMe₂)* + HNMe₂. For this record DFT relaxed all but the 41 held atoms of the slab's 142 (MoW₂₄C₁₀H₂₉N₃O₇₅), in a periodic cell of 13.00 by 13.00 Å at 120° (1.46 nm²) that is 30 Å high.", "dft": "Plane-wave PAW DFT, with a cutoff of 540 eV (around which the plane waves fade out), the Γ point alone, Gaussian smearing of 0.01 eV and a dipole correction. Each gas is one molecule in a box, at the same cutoff. Structures were converged on r²SCAN+rVV10's own forces, to 0.03 eV/Å unless a doubt says otherwise, by our optimiser, in which a learned potential only chooses the next point. Each energy is then a single point with a search for lower electronic states, magnetic ones included. The values in HSE06-D3(BJ), optB88-vdW and rev-vdW-DF2 are such single points on r²SCAN+rVV10's structures, and not those methods' own minima or saddles. ωB97M-V was run only where r²SCAN+rVV10 gives the slab a gap of over 1.2 eV in all the states concerned.", "search_for_poses": "The bound state is the lowest unreacted one that the searches for reactions met, so only places near the reacting sites were tried.", "search_for_reactions": "The sorts of reaction were chosen by rule, from the molecule's groups and the face's sites. Each was searched with the potential PET-MAD (PET-MAD-S 1.6, learned from r²SCAN without spin), with D3(BJ) added, from many docked starts at a few sites of each kind, by climbing from half-made bonds and by driving them. A second search with a learned potential proposed further paths. DFT followed the likeliest paths of the likeliest sorts, going by their tops and by how firmly their products are held. A product is its own path's, where one was joined, and a lower one may lie at another site. A saddle has a negative curvature in DFT, and was followed down on both sides. No barrier was searched for between the gas, the bound state and a path's own start. A lower path, or another reaction altogether, may exist.", "warnings": "The optimiser's points go through the program's interface for dynamics, which can warn of a trajectory's energy whenever the search jumps to an unrelated structure. A real change of electronic state at a given structure shows against its single point, and is then listed as a doubt.", "states": "All of these are r²SCAN+rVV10's, unless a key names another method. An atom's number is its place in the cell, and a bonded neighbour is any atom within about 1.3 times the sum of the covalent radii, which at a saddle can be a mere contact. Energies count from the surface before the step, with any arriving gas far away. An imaginary wavenumber is from DFT's curvature along a direction that the optimiser's model gave, so its size is a lower limit. A slab's gap and edges are those of the whole thin slab at its k-points, surface states and underside included, so they aren't the material's own. Where a molecule has no bound empty level, its LUMO is a state of its box. The dipole is the whole cell's, and is positive where its positive end is on top. Lists of vibrations hold the other atoms still, and so can give a smaller imaginary one. Positions are those of the molecule and the atoms that hold it, with the vacuum along +z."}, "known_errors": ["This method's transition states missed our check against measurements: r²SCAN+rVV10 put 18 of 19, mostly of small molecules on silicon and metals, lower against the gas than experiments do, and was off by 0.38 eV on average (76% of their mean size, or 3.7 decades in a rate at 250 °C), and rev-vdW-DF2 by 0.30 eV (59%). A second check judged r²SCAN+rVV10's mean errors by pass marks that we fixed beforehand. Its measurements are mostly of small molecules, and its desorptions mostly of weakly bound ones, near 200 K. The 55 free-energy barriers to desorption from metals were 22% off, mostly too high, which passes, but is no better than guessing one value for all (rev-vdW-DF2 was 30% off, mostly too low, and misses). Without Au and Ag r²SCAN+rVV10's error is 32%, which would miss. The 31 on bare oxides and graphite were 18% off, which passes (rev-vdW-DF2 was 29% off, and misses). The 20 prefactors of desorption were 1.5 decades off, mostly too high, which only just passes, but is no better than guessing one value for all. The 16 free-energy barriers to a first reaction on metals were 26% off, mostly too low, which misses (rev-vdW-DF2 was 26% off, mostly too low, and misses). The 14 free-energy barriers to a layer's decomposition on metals were 51% off, mostly too high, which misses, and is no better than guessing one value for all (rev-vdW-DF2 was 50% off, and misses). The worst was four times too high, in a perfect layer that left its fragments no free site, and 3 more layers gave no value. The 10 chances that a precursor reacts at a collision were 4.2 decades off, too high in 8, which misses, and is no better than guessing one value for all (rev-vdW-DF2 was 4.0 decades off, too high in 8, and misses). About half of those references are our estimates from the dose that saturates a face, whereas the calculation is for its best site. The 12 chances that H₂ or CH₄ reacts at a collision with a metal were 1.6 decades off, too high in 12, which passes (rev-vdW-DF2 was 1.0 decades off, too high in 10, and passes). The 43 full layers' densities were 27% off, which misses. On metals the outcome was right for 42 of 43 molecules that react on heating, and 18 of 27 that leave whole, which misses. Another 5 of its slowest cases hadn't ended. No rate was checked for a precursor of Mo, Ru or Hf, on a native oxide, or for any precursor on a layer.", "In r²SCAN+rVV10, 39 bound states moved by 0.02 eV on average (1% of the binding), and by 0.2 eV at most. The tops of 34 fastest reactions moved by 0.11 eV (11% of the barrier): four were lower by 0.1 to 0.5 eV, and three were higher, the worst by 0.8 and 1.2 eV. Once a slower reaction's top fell by 0.5 eV, which made it the fastest. Both searches share their potentials and their rules for sites, so they can miss the same path.", "Outside the rates, energies are electronic ones, extrapolated to no smearing, with no zero-point, thermal or entropy terms and no spin–orbit coupling. They hold for this slab and coverage, and the slab's size wasn't varied for this case.", "The face is one ideal slab, without steps, defects or impurities other than any that its description names, and it carries one such molecule in each cell.", "These are calculated steps on ideal slabs, and no forecast of whether or where a film grows, even where the methods agree. A rule that we built on such steps called 22 of 50 published cases of selective deposition rightly (44%), where always saying “no selectivity” gets 25."], "doubts": ["This is one patch of 1.5 nm² of one glass, whose sites differ from each other and from other patches'. All of its W is W(VI), where a real native oxide has lower oxides and the metal beneath it, which can take or give electrons.", "The fragment is taken as given. By r²SCAN+rVV10 at 250 °C and 10 Pa it forms at 10^4.1 s⁻¹ for each site. That first reaction has doubts of its own.", "Some of these results are doubtful; see the notes after them."], "binding": {"value": {"quantity": "adsorption energy, which is negative where it binds. With its sign turned it's the barrier to desorption, if none lies in the way of adsorption", "eV": {"r²SCAN+rVV10": -0.11, "HSE06-D3(BJ)": -0.07, "optB88-vdW": -0.14, "rev-vdW-DF2": -0.1}, "agreement": "The slab's 4 methods with dispersion agree on the sign, and span 0.07 eV, or 64% of r²SCAN+rVV10's value."}, "held_by": "no bond or hydrogen bond, going by distances", "shortest_distances_Å": {"its H to the face's O": 2.68}, "states": {"the surface alone": {"bonded_neighbours_Å": {"O74": "W29 1.70", "O100": "H101 0.98, W45 1.85"}, "bader_charges_e": {"O74": -0.87, "O100": -1.12}, "gap_eV": {"r²SCAN+rVV10": 0.42, "HSE06-D3(BJ)": 1.12}, "band_edges_from_the_vacuum_eV": {"r²SCAN+rVV10": {"highest_filled": -5.07, "lowest_empty": -4.64}, "HSE06-D3(BJ)": {"highest_filled": -5.58, "lowest_empty": -4.47}}, "dipole_e_Å": 0.93}, "the free molecule": {"bonded_neighbours_Å": {"H143": "H144 0.74", "H144": "H143 0.74"}, "bader_charges_e": {"H143": 0.0, "H144": 0.0}, "homo_lumo_gap_eV": {"r²SCAN+rVV10": 10.91, "HSE06-D3(BJ)": 11.49}}, "the bound molecule": {"bonded_neighbours_Å": {"O74": "W29 1.70", "O100": "H101 0.98, W45 1.86", "H143": "H144 0.75", "H144": "H143 0.75"}, "bader_charges_e": {"O74": -0.87, "O100": -1.13, "H143": 0.01, "H144": -0.01, "sum over the atoms from the gas": 0.01}, "gap_eV": {"r²SCAN+rVV10": 0.39, "HSE06-D3(BJ)": 1.08}, "dipole_e_Å": 0.92}}, "vibrations": {"method": "r²SCAN+rVV10, harmonic, with imaginary wavenumbers written as negative", "moving_atoms": "H2", "zero_point_energy_less_the_reactants_eV": 0.06, "wavenumbers_per_cm": [4374, 287, 256, 228, 155, 125]}, "positions_Å": "W29 -4.68 9.84 15.60; W45 -6.93 5.48 15.49; O74 -3.78 9.64 17.02; O100 -5.81 4.53 16.62; H101 -5.69 3.55 16.63; H143 -3.90 6.23 17.41; H144 -3.77 6.95 17.52"}, "notes_on_the_binding": ["HSE06-D3(BJ)'s values are less sure, since the program warned of the surface alone and the bound molecule (dispersion reference change)."], "reactions": [{"sort": "transfer of its hydrogen to the fragment's NMe₂", "equation": "Mo(NtBu)₂(NMe₂)* + H₂ → MoH(NtBu)₂* + HNMe₂", "reacting_bonds": {"where_the_path's_search_began": "at the grafted Mo, with the molecule's hydrogen going straight to the NMe₂", "bonds_to_form": ["H144–N135", "Mo105–H143"], "bonds_to_break": ["H143–H144"], "bonds_free_to_break_or_stay": ["Mo105–N135"]}, "outcome": "One saddle was found on the path.", "values": [{"quantity": "barrier, from the bound molecule to the highest saddle", "eV": {"r²SCAN+rVV10": 1.37, "HSE06-D3(BJ)": 1.23, "optB88-vdW": 1.42, "rev-vdW-DF2": 1.36}, "agreement": "The slab's 4 methods with dispersion span 0.19 eV, or 14% of r²SCAN+rVV10's value."}, {"quantity": "energy of the highest saddle, from the reactants apart", "eV": {"r²SCAN+rVV10": 1.26, "HSE06-D3(BJ)": 1.16, "optB88-vdW": 1.28, "rev-vdW-DF2": 1.26}, "agreement": "The slab's 4 methods with dispersion agree on the sign, and span 0.12 eV, or 10% of r²SCAN+rVV10's value."}, {"quantity": "reaction energy with all the products on the surface, from the reactants apart", "eV": {"r²SCAN+rVV10": -0.19, "HSE06-D3(BJ)": -0.38, "optB88-vdW": -0.11, "rev-vdW-DF2": -0.07}, "agreement": "The slab's 4 methods with dispersion agree on the sign, and span 0.31 eV, or 163% of r²SCAN+rVV10's value."}, {"quantity": "reaction energy with the by-product in the gas, from the reactants apart", "eV": {"r²SCAN+rVV10": 0.59, "HSE06-D3(BJ)": 0.52, "optB88-vdW": 0.73, "rev-vdW-DF2": 0.56}, "agreement": "The slab's 4 methods with dispersion agree on the sign, and span 0.21 eV, or 36% of r²SCAN+rVV10's value."}, {"quantity": "desorption energy of the by-product, which includes the surface's relaxation afterwards, with no barrier searched for", "eV": {"r²SCAN+rVV10": 0.78, "HSE06-D3(BJ)": 0.9, "optB88-vdW": 0.84, "rev-vdW-DF2": 0.63}, "agreement": "The slab's 4 methods with dispersion agree on the sign, and span 0.27 eV, or 35% of r²SCAN+rVV10's value."}], "notes": ["HSE06-D3(BJ)'s values are less sure, since the program warned of the surface before the step, the saddle, the path's end, the adsorbed complex and the surface after the step (dispersion reference change)."], "states": [{"state": "the path's start", "is": "a minimum", "energy_eV": 0.13, "lengths_Å": {"H144–N135": 3.42, "Mo105–H143": 3.4, "H143–H144": 0.74, "Mo105–N135": 1.93}, "other_bonds_since_the_reactants": "O78–Mo105 parted"}, {"state": "the saddle", "is": "a saddle", "energy_eV": 1.26, "lengths_Å": {"H144–N135": 1.49, "Mo105–H143": 1.88, "H143–H144": 0.96, "Mo105–N135": 2.09}, "angles_deg": {"H143–H144–N135": 150, "Mo105–N135–H144": 60, "H144–H143–Mo105": 74, "N135–Mo105–H143": 73}, "imaginary_wavenumber_per_cm": 1176, "bonded_neighbours_Å": {"Mo105": "N124 1.74, N110 1.75, N135 2.09, H144 1.86, H143 1.88, O54 2.07", "N135": "C134 1.45, C136 1.45, Mo105 2.09", "H143": "H144 0.96, Mo105 1.88", "H144": "H143 0.96, Mo105 1.86"}, "bader_charges_e": {"Mo105": 2.27, "N135": -1.19, "H143": -0.26, "H144": 0.23}, "gap_eV": {"r²SCAN+rVV10": 0.83, "HSE06-D3(BJ)": 1.58}, "dipole_e_Å": 1.21, "other_bonds_since_the_reactants": "O78–Mo105 parted"}, {"state": "the path's end", "is": "a minimum", "energy_eV": -0.19, "lengths_Å": {"H144–N135": 1.01, "Mo105–H143": 1.71, "H143–H144": 2.09, "Mo105–N135": 2.3}, "bonded_neighbours_Å": {"Mo105": "H143 1.71, N124 1.73, N110 1.74, N135 2.30, O54 2.13", "N135": "H144 1.01, C136 1.48, C134 1.48, Mo105 2.30", "H143": "Mo105 1.71", "H144": "N135 1.01"}, "bader_charges_e": {"Mo105": 2.13, "N135": -1.09, "H143": -0.33, "H144": 0.38}, "gap_eV": {"r²SCAN+rVV10": 1.39, "HSE06-D3(BJ)": 2.17}, "dipole_e_Å": 1.16, "other_bonds_since_the_reactants": "O78–Mo105 parted"}, {"state": "the surface after the step", "is": "a minimum", "lengths_Å": {"Mo105–H143": 1.72}, "bonded_neighbours_Å": {"Mo105": "H143 1.72, N110 1.73, N124 1.74, O54 2.07, O78 2.16", "H143": "Mo105 1.72"}, "bader_charges_e": {"Mo105": 2.19, "H143": -0.33}, "gap_eV": {"r²SCAN+rVV10": 1.2, "HSE06-D3(BJ)": 1.94}, "band_edges_from_the_vacuum_eV": {"r²SCAN+rVV10": {"highest_filled": -5.93, "lowest_empty": -4.73}, "HSE06-D3(BJ)": {"highest_filled": -6.49, "lowest_empty": -4.56}}, "dipole_e_Å": 0.87}, {"state": "the leaving gas", "is": "a molecule of C₂H₇N", "lengths_Å": {"H144–N135": 1.01}, "bonded_neighbours_Å": {"N135": "H144 1.01, C136 1.45, C134 1.45", "H144": "N135 1.01"}, "bader_charges_e": {"N135": -1.03, "H144": 0.34}, "homo_lumo_gap_eV": {"r²SCAN+rVV10": 5.15, "HSE06-D3(BJ)": 5.6}}], "vibrations_at_its_top": {"method": "r²SCAN+rVV10, harmonic, with imaginary wavenumbers written as negative", "moving_atoms": "C2H8MoN", "zero_point_energy_less_the_reactants_eV": 0.12, "wavenumbers_per_cm": [3093, 3086, 3041, 3036, 2960, 2950, 1924, 1854, 1506, 1487, 1474, 1462, 1450, 1427, 1271, 1270, 1159, 1142, 1087, 1071, 1042, 940, 618, 536, 412, 365, 298, 248, 210, 195, 171, 147, 103, 86, 63, -1179]}, "positions_Å": {"the saddle": "O54 2.85 6.63 16.31; Mo105 2.31 6.59 18.31; N110 2.31 4.86 18.60; N124 0.72 7.28 18.29; C134 5.24 7.06 19.46; N135 4.07 7.61 18.80; C136 4.26 8.95 18.29; H137 5.58 7.72 20.28; H138 5.01 6.08 19.88; H139 6.06 6.95 18.75; H140 4.56 9.65 19.08; H141 3.34 9.32 17.83; H142 5.04 8.95 17.52; H143 2.28 6.86 20.17; H144 3.02 7.37 19.84", "the surface after the step": "O54 2.82 6.77 16.14; O78 1.84 9.08 15.88; Mo105 1.99 7.88 17.67; N110 3.08 7.45 18.95; N124 0.39 7.32 18.02; H143 1.82 9.48 18.28"}}, {"sort": "transfer of its hydrogen to the fragment's NtBu", "equation": "Mo(NtBu)₂(NMe₂)* + H₂ → MoH(NtBu)(NHtBu)(NMe₂)*", "outcome": "DFT joined no sound path from the reactants to the product. A further search near the proposed top found a saddle.", "values": [{"quantity": "barrier, from the bound molecule to the highest saddle", "eV": {"r²SCAN+rVV10": 1.63, "HSE06-D3(BJ)": 1.67, "optB88-vdW": 1.68, "rev-vdW-DF2": 1.59}, "agreement": "The slab's 4 methods with dispersion span 0.09 eV, or 6% of r²SCAN+rVV10's value."}, {"quantity": "energy of the highest saddle, from the reactants apart", "eV": {"r²SCAN+rVV10": 1.52, "HSE06-D3(BJ)": 1.59, "optB88-vdW": 1.55, "rev-vdW-DF2": 1.49}, "agreement": "The slab's 4 methods with dispersion agree on the sign, and span 0.10 eV, or 7% of r²SCAN+rVV10's value."}, {"quantity": "reaction energy with all the products on the surface, from the reactants apart", "eV": {"r²SCAN+rVV10": -0.21, "HSE06-D3(BJ)": -0.29, "optB88-vdW": -0.09, "rev-vdW-DF2": -0.1}, "agreement": "The slab's 4 methods with dispersion agree on the sign, and span 0.20 eV, or 95% of r²SCAN+rVV10's value."}], "notes": ["HSE06-D3(BJ)'s values are less sure, since the program warned of the surface before the step, the adsorbed complex, the surface after the step and the saddle (dispersion reference change)."], "states": [{"state": "the saddle", "lengths_Å": {"H144–N110": 1.37, "Mo105–H143": 1.82, "H143–H144": 1.08}, "imaginary_wavenumber_per_cm": 1354, "bonded_neighbours_Å": {"Mo105": "N124 1.74, N110 1.83, N135 1.96, H144 1.78, H143 1.82, O54 2.12", "N110": "C107 1.45, Mo105 1.83", "H143": "Mo105 1.82", "H144": "Mo105 1.78"}, "bader_charges_e": {"Mo105": 2.28, "N110": -1.15, "H143": -0.29, "H144": 0.25}, "gap_eV": {"r²SCAN+rVV10": 1.07, "HSE06-D3(BJ)": 1.75}, "dipole_e_Å": 1.29}, {"state": "the surface after the step", "is": "a minimum", "energy_eV": -0.21, "lengths_Å": {"H144–N110": 1.02, "Mo105–H143": 1.67, "H143–H144": 3.16}, "bonded_neighbours_Å": {"Mo105": "H143 1.67, N124 1.72, N135 1.94, N110 1.98, O54 2.19, O78 2.40", "N110": "H144 1.02, C107 1.47, Mo105 1.98", "H143": "Mo105 1.67", "H144": "N110 1.02"}, "bader_charges_e": {"Mo105": 2.21, "N110": -1.16, "H143": -0.24, "H144": 0.39, "sum over the atoms from the gas": 0.14}, "gap_eV": {"r²SCAN+rVV10": 0.8, "HSE06-D3(BJ)": 1.52}, "band_edges_from_the_vacuum_eV": {"r²SCAN+rVV10": {"highest_filled": -5.45, "lowest_empty": -4.65}, "HSE06-D3(BJ)": {"highest_filled": -5.99, "lowest_empty": -4.46}}, "dipole_e_Å": 0.93}]}], "rates": {"about": "Rates are by transition-state theory, from each named method's energies on r²SCAN+rVV10's structures, with a value for each temperature. The spread is the range of the methods' logarithms. rev-vdW-DF2 and optB88-vdW are close kin, so their agreement shows little. Gases are ideal, with their translation, rigid rotation, symmetry number and spin. Calculated vibrations are r²SCAN+rVV10's harmonic ones, of the whole molecule and of the surface's light atoms that it engages. A small imaginary one counts as real, and any under 50 cm⁻¹ is raised to that. Estimated vibrations come from a rule of ours, which turns a gas's rigid motions into soft vibrations and is fitted to calculated ones, so their prefactors are only typical ones. On 919 calculated states, most of them outside that fit, it misses the free energy's thermal part by 12% on average (about 13-fold in a rate at 280 °C), and by far more with bulky ligands, so it's shifted to match a like calculated state where there is one. Where H₂ meets a precursor's fragment, the estimate for a top or an added product is instead the median of the like calculated ones, which misses those by 7% on average. Every site is taken to cover 0.2 nm², to match the calculated one, to ignore its neighbours and to trap each molecule that strikes it while it's empty. Desorption follows from that by detailed balance. “At once” marks a constant over kT/h, about 10¹³ s⁻¹, where this theory fails and no spread is given. A reaction's rate is how fast an unreacted site is converted for good, if that were its only reaction. A product can fall back until its by-product leaves, or until a further step uses it up, which is assumed to take a second. Only the time that a site spends unreacted is counted, so a rate can exceed that step's. The rate includes the wait for a molecule, so it can't exceed the collisions, and methods that all reach that limit may still differ on the barrier. Tunnelling, other conformers and a weakly bound molecule's free gliding are left out, so the spread isn't the whole error. These are single steps on an ideal face, and not rates of growth.", "celsius": [150, 250, 350, 450], "gas_pressure_Pa": 10, "log10_collisions_with_a_site_per_second": [5.3, 5.2, 5.2, 5.1], "the_whole_molecule": {"vibrations": "calculated", "entropy_of_adsorption_J_per_mol_K_at_250_C_and_1_bar": -80, "desorption": {"log10_prefactor_per_second_at_250_C": 13.2, "arrhenius_activation_energy_eV_at_250_C": {"r²SCAN+rVV10": 0.01, "optB88-vdW": 0.04}, "log10_rate_constant_per_second": {"r²SCAN+rVV10": ["at once", 13.0, 13.0, 13.0], "rev-vdW-DF2": ["at once", "at once", 13.1, 13.1], "optB88-vdW": [12.6, 12.7, 12.8, 12.8], "HSE06-D3(BJ)": ["at once", "at once", "at once", "at once"]}}, "log10_share_of_sites_taken_if_it_did_not_react": {"r²SCAN+rVV10": [-7.7, -7.8, -7.9, -7.9], "rev-vdW-DF2": [-7.8, -7.9, -7.9, -7.9], "optB88-vdW": [-7.4, -7.5, -7.6, -7.7], "HSE06-D3(BJ)": [-8.1, -8.2, -8.2, -8.1], "spread": [0.7, 0.7, 0.6, 0.4]}}, "reactions": [{"equation": "Mo(NtBu)₂(NMe₂)* + H₂ → MoH(NtBu)₂* + HNMe₂", "vibrations": "calculated", "over_its_transition_state_from_the_bound_molecule": {"log10_prefactor_per_second_at_250_C": 10.9, "arrhenius_activation_energy_eV_at_250_C": {"r²SCAN+rVV10": 1.35, "rev-vdW-DF2": 1.35, "optB88-vdW": 1.4, "HSE06-D3(BJ)": 1.22}, "log10_rate_constant_per_second": {"r²SCAN+rVV10": [-5.2, -2.1, -0.1, 1.4], "rev-vdW-DF2": [-5.2, -2.1, 0.0, 1.5], "optB88-vdW": [-5.8, -2.6, -0.4, 1.1], "HSE06-D3(BJ)": [-3.6, -0.8, 1.1, 2.4], "spread": [2.2, 1.8, 1.5, 1.3]}}, "log10_reverse_rate_constant_per_second": {"r²SCAN+rVV10": [-1.6, 1.3, 3.3, 4.8], "rev-vdW-DF2": [-0.2, 2.5, 4.3, 5.6], "optB88-vdW": [-0.9, 1.9, 3.8, 5.2], "HSE06-D3(BJ)": [-2.6, 0.5, 2.6, 4.2], "spread": [2.4, 2.0, 1.7, 1.4]}, "desorption_of_its_by_product": {"log10_prefactor_per_second_at_250_C": 17.6, "arrhenius_activation_energy_eV_at_250_C": {"r²SCAN+rVV10": 0.62, "optB88-vdW": 0.68, "HSE06-D3(BJ)": 0.74}, "log10_rate_constant_per_second": {"r²SCAN+rVV10": [10.1, 11.6, 12.5, "at once"], "rev-vdW-DF2": [12.0, "at once", "at once", "at once"], "optB88-vdW": [9.5, 11.0, 12.1, 12.8], "HSE06-D3(BJ)": [8.7, 10.4, 11.6, 12.4], "spread": [3.3, null, null, null]}}, "log10_chance_that_a_colliding_molecule_reacts_before_it_leaves": {"r²SCAN+rVV10": [-18.2, -15.2, -13.1, -11.6], "rev-vdW-DF2": [-18.2, -15.2, -13.1, -11.6], "optB88-vdW": [-18.4, -15.4, -13.2, -11.7], "HSE06-D3(BJ)": [-17.0, -14.2, -12.3, -10.9], "spread": [1.4, 1.2, 0.9, 0.8]}, "log10_rate_per_site_per_second_if_it_were_the_only_reaction": {"r²SCAN+rVV10": [-13.0, -10.0, -7.9, -6.4], "rev-vdW-DF2": [-13.0, -10.0, -7.9, -6.5], "optB88-vdW": [-13.2, -10.1, -8.1, -6.6], "HSE06-D3(BJ)": [-11.7, -9.0, -7.1, -5.7], "spread": [1.5, 1.1, 1.0, 0.9]}}, {"equation": "Mo(NtBu)₂(NMe₂)* + H₂ → MoH(NtBu)(NHtBu)(NMe₂)*", "note": "By r²SCAN+rVV10 at 450 °C its product mostly falls back, so its rate rests on the assumed further step, and would be higher if that is quicker.", "vibrations": "calculated and estimated", "over_its_transition_state_from_the_bound_molecule": {"log10_prefactor_per_second_at_250_C": 10.7, "log10_rate_constant_per_second": {"r²SCAN+rVV10": [-8.2, -4.6, -2.2, -0.4], "rev-vdW-DF2": [-7.8, -4.3, -1.9, -0.1], "optB88-vdW": [-8.9, -5.2, -2.6, -0.8], "HSE06-D3(BJ)": [-8.7, -5.0, -2.5, -0.7], "spread": [1.1, 0.9, 0.7, 0.7]}}, "log10_rate_per_site_per_second_if_it_were_the_only_reaction": {"r²SCAN+rVV10": [-16.0, -12.4, -10.3, -10.1], "rev-vdW-DF2": [-15.6, -12.2, -11.0, -10.9], "optB88-vdW": [-16.3, -12.7, -11.1, -10.9], "HSE06-D3(BJ)": [-16.9, -13.2, -10.7, -9.6], "spread": [1.3, 1.0, 0.8, 1.3]}}]}, "notes_on_the_results": {"doubts": ["D3's coefficients for W switch near these structures, by a step of about 0.13 eV for each such atom, so HSE06-D3(BJ)'s values are less sure."]}, "run_times": ["r²SCAN+rVV10 relaxation, with the learned potential PET-MAD choosing the steps, 11 runs (134 to 144 atoms): 164 to 2,329 s each on 16 vCPUs (AMD EPYC, Intel Xeon).", "r²SCAN+rVV10 single point, with a search for lower electronic states, 15 runs (134 to 144 atoms): 204 to 955 s each on 16 vCPUs (AMD EPYC, Intel Xeon).", "r²SCAN+rVV10 relaxation of a molecule in the DFT code, with the learned potential PET-MAD choosing the steps, 2 runs (2 to 10 atoms): 13 to 105 s each on 8 vCPUs (AMD EPYC, Intel Xeon).", "r²SCAN+rVV10 single point of a molecule in the DFT code, with a search for lower electronic states, 2 runs (2 to 10 atoms): 18 to 71 s each on 8 vCPUs (AMD EPYC, Intel Xeon).", "search for the step's paths with the learned potential PET-MAD and D3(BJ), 2 runs (144 atoms): 1,590 to 2,220 s each on 16 vCPUs (AMD EPYC, Intel Xeon).", "first guesses at the step's saddles with the learned potential PET-MAD and D3(BJ), 2 runs (144 atoms): 486 to 534 s each on 16 vCPUs (AMD EPYC, Intel Xeon).", "searches for saddles and their ends with a learned potential, and not DFT, 6 runs (144 atoms): 21 to 164 s each on one shared H100.", "turning groups about their bonds, with no energies, 2 runs: 3 to 4 s each on 4 vCPUs (Intel Xeon).", "checks of the proposed structures with the learned potential PET-MAD and D3(BJ), 2 runs (144 atoms): 332 to 581 s each on 8 vCPUs (Intel Xeon).", "r²SCAN+rVV10 search for saddles and their ends in the DFT code, with the learned potential PET-MAD choosing the steps, 2 runs (144 atoms): 3,965 to 7,943 s each on 32 vCPUs (AMD EPYC).", "anneals by molecular dynamics, and relaxations with a learned potential, and not DFT, 2 runs (134 to 144 atoms): 59 to 67 s each on one shared H100.", "rev-vdW-DF2 single point of a molecule in the DFT code, with a search for lower electronic states, 2 runs (2 to 10 atoms): 10 to 35 s each on 8 vCPUs (AMD EPYC, Intel Xeon).", "optB88-vdW single point of a molecule in the DFT code, with a search for lower electronic states, 2 runs (2 to 10 atoms): 10 to 36 s each on 8 vCPUs (AMD EPYC, Intel Xeon).", "HSE06-D3(BJ) single point of a molecule in the DFT code, with a search for lower electronic states, 2 runs (2 to 10 atoms): 9 to 36 s each on 8 vCPUs (AMD EPYC, Intel Xeon).", "rev-vdW-DF2 single point, with a search for lower electronic states, 4 runs (142 to 144 atoms): 58 to 174 s each on 16 vCPUs (AMD EPYC, Intel Xeon).", "optB88-vdW single point, with a search for lower electronic states, 4 runs (142 to 144 atoms): 54 to 349 s each on 16 vCPUs (AMD EPYC, Intel Xeon).", "HSE06-D3(BJ) single point, with a search for lower electronic states, 4 runs (142 to 144 atoms): 652 to 1,547 s each on 16 vCPUs (AMD EPYC, Intel Xeon).", "rev-vdW-DF2 single points on 4 structures in the DFT code, with a search for lower electronic states (144 atoms): 706 s on 16 vCPUs (Intel Xeon).", "optB88-vdW single points on 4 structures in the DFT code, with a search for lower electronic states (144 atoms): 535 s on 16 vCPUs (Intel Xeon).", "HSE06-D3(BJ) single points on 4 structures in the DFT code, with a search for lower electronic states (144 atoms): 5,375 s on 16 vCPUs (Intel Xeon).", "search for the lowest product with the learned potential PET-MAD and D3(BJ) (144 atoms): 1,029 s on 16 vCPUs (AMD EPYC).", "r²SCAN+rVV10 search near a path's top in the DFT code, with the learned potential PET-MAD choosing the steps (144 atoms): 1,734 s on 16 vCPUs (AMD EPYC).", "r²SCAN+rVV10 force constants by finite differences in the DFT code, 8 runs (134 to 144 atoms): 187 to 3,465 s each on 16 vCPUs (AMD EPYC, Intel Xeon).", "r²SCAN+rVV10 force constants by finite differences in the DFT code, 2 runs (2 to 10 atoms): 25 to 681 s each on 8 vCPUs (AMD EPYC, Intel Xeon)."]}